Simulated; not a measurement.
{"formula": "CuRuO3", "space_group": "Im-3", "property": "band gap", "method": {"name": "HSE06, without phonons or spin–orbit coupling", "program": "dft", "known_error": "In our tests HSE06 and r²SCAN disagreed on which magnets are half-metals, as on Co₂MnSi and Co₂FeSi, and we have no test of one spin's gap against measurement."}, "notes": ["HSE06 exaggerates a metal's splitting of the spins, and can make a half-metal of one that really has no such gap, or no moments.", "The calculation keeps the crystal's symmetry, so it could miss a gap that needs orbitals or charges to order, or atoms to pair.", "Spin–orbit coupling, which is left out, can open a gap in a partly filled 4d or 5d shell.", "The remaining notes are on the crystal's structure and ground state.", "r²SCAN binds monovalent Cu in oxides too weakly against divalent Cu and the metal, by about 0.1 eV for each Cu atom in our test against measurement. So it makes Cu₂O unstable against CuO and Cu, though the real one is stable.", "Without a U, r²SCAN can turn an insulating oxide or halide with moments into a metal.", "r²SCAN can give a metal moments that are too large, or that the real one lacks, and can choose the wrong order."], "caution": "Some of these results are doubtful; see the notes after them.", "structure": {"cell": {"a": 7.373}, "sites": [["Cu", "2a", 0, 0, 0], ["Cu", "6b", 0, 0.5, 0.5], ["Ru", "8c", 0.25, 0.25, 0.25], ["O", "24g", 0, 0.1739, 0.3103]], "relaxed_in": "r²SCAN", "starting_structure": "a calculated one from the Open Quantum Materials Database"}, "values": {"band_gap_eV": 0.0, "gap_of_one_spin_eV": 2.69}, "ground_state": {"method": "r²SCAN", "program": "dft", "energy_above_hull_meV_per_atom": 94, "band_gap_eV": 0.0, "magnetic_order": "ferrimagnetic"}, "notes_on_the_results": {"notes": ["The valence and conduction bands overlap, by at least 0.36 eV.", "It is a half-metal in HSE06: the majority spin has a gap of 2.69 eV, with the Fermi level about 0.8 eV above the gap's lower edge.", "HSE06's state is the lower of two that were found with the d or f orbitals filled differently, by 8 meV per atom.", "In r²SCAN it is a half-metal too.", "The remaining notes are on the crystal's structure and ground state.", "The ground state leaves out spin–orbit coupling, which is strong on Ru, and can change or remove the moments, and with them the order and any gap."]}, "run_times": {"this_property": ["HSE06 single point with band energies (20 atoms, 5×5×5 k-mesh, bands at 8 k-points, spin-polarised): 5.0 min on 16 vCPUs (AMD EPYC).", "HSE06 single point with band energies (20 atoms, 5×5×5 k-mesh, bands at 8 k-points, spin-polarised): 20 min on 32 vCPUs (AMD EPYC).", "PBEsol+U single point, 3 runs (20 atoms, 3×3×3 k-mesh, spin-polarised): 8 to 32 s each on 4 vCPUs, summing to 54 s.", "PBEsol+U search for the lowest filling of the orbitals (20 atoms, 3×3×3 k-mesh, spin-polarised, light settings): 22 min on 4 vCPUs (AMD EPYC 7571).", "PBEsol+U single point, 2 runs (20 atoms, 3×3×3 k-mesh, spin-polarised): 15 to 21 s each on 4 vCPUs (Intel Xeon Platinum 8488C).", "Together these used 14 vCPU-hours."]}}